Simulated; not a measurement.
{"formula": "Ag5SbS4", "space_group": "Cmc2_1", "property": "relaxed structure and ground state", "method": {"name": "r²SCAN", "program": "ABINIT 10.8.3", "in_general": "The crystal is relaxed with density functional theory in ABINIT, a plane-wave PAW code, using r²SCAN, a meta-GGA functional, with spin. DFT starts from a learned potential's guess (PET-MAD or PET-OMat) where that lies near the starting structure, and from the starting structure too where the guess goes far. A few collinear magnetic orders are tried wherever a moment survives, and the relaxation keeps the starting symmetry unless such an order lowers it. All this is at 0 K, for perfectly ordered crystals, without zero-point energy, spin–orbit coupling, a Hubbard U or long-range dispersion forces. ABINIT's PAW files are the JTH set, which was made with PBE."}, "values": {"volume_Å3_per_atom": 21.22, "density_g_per_cm3": 6.18, "formation_energy_eV_per_atom": -0.179, "band_gap_eV": 1.01, "least_direct_gap_eV": 1.01, "magnetic_order": "none"}, "structure": {"cell": {"a": 7.79, "b": 12.395, "c": 8.79}, "sites": [["Ag", "4a", 0, 0.1441, 0], ["Ag", "8b", 0.1925, 0.0601, 0.3452], ["Ag", "8b", 0.1845, 0.3777, 0.1589], ["Sb", "4a", 0, 0.3271, 0.5635], ["S", "4a", 0, 0.0254, 0.6494], ["S", "4a", 0, 0.4843, 0.9687], ["S", "8b", 0.2317, 0.2662, 0.3959]], "relaxed_in": "r²SCAN", "starting_structure": "a measured one from the Crystallography Open Database", "before_relaxation": {"space_group": "Cmc2_1", "cell": {"a": 7.833, "b": 12.458, "c": 8.527}, "sites": [["Ag", "4a", 0, 0.1451, 0], ["Ag", "8b", 0.1861, 0.0648, 0.3393], ["Ag", "8b", 0.1856, 0.3769, 0.1554], ["Sb", "4a", 0, 0.3309, 0.5687], ["S", "4a", 0, 0.0276, 0.6461], ["S", "4a", 0, 0.4858, 0.964], ["S", "8b", 0.2294, 0.267, 0.4008]]}}, "measured": ["Measured at an unlisted temperature: a = 7.833 Å, b = 12.458 Å and c = 8.527 Å (Leitl et al., Mineralogical Magazine, 2009; COD 9013429). The relaxed volume is 2.0% larger. In the measured cell, the relaxed fractional coordinates put every atom within 0.09 Å of its measured place."], "notes_on_the_results": {"notes": ["Relaxed Ag₅SbS₄: space group Cmc2_1, 20 atoms in the primitive cell, 21.22 Å³ per atom, 6.18 g/cm³", "Neighbours: Ag1 has 3 S (1 at 2.48 and 2 at 2.54 Å) and 2 Ag at 3.24 Å [AgS₃ trigonal plane]. Ag2 has 4 S (3 at 2.52 to 2.69 and 1 at 3.10 Å) and 4 Ag at 2.95 to 3.24 Å. Ag3 has 4 S at 2.53 to 2.99 Å and 3 Ag (1 at 2.87, 1 at 2.95 and 1 at 3.02 Å) [AgS₄, with angles of 86 to 154°; 1 more S at 3.52 Å]. Sb has 3 S (2 at 2.45 and 1 at 2.48 Å) [SbS₃ trigonal pyramid]. S1 has 7 Ag (5 at 2.48 to 2.74 and 2 at 3.10 Å). S2 has 1 Sb at 2.48 Å and 4 Ag (2 at 2.57 and 2 at 2.69 Å). S3 has 1 Sb at 2.45 Å and 4 Ag (3 at 2.53 to 2.61 and 1 at 2.99 Å). The shortest Ag–Sb distance is 3.63 Å.", "Formation energy: −0.179 eV per atom, from fcc Ag (space group Fm-3m), rhombohedral Sb (space group R-3m) and orthorhombic S₈ (space group Fddd).", "Magnetism: no moments survive from a start with parallel spins.", "Band gap (r²SCAN): 1.01 eV, direct, at Γ."]}, "run_times": {"this_calculation": ["ABINIT, r²SCAN single point, 2 runs (20 atoms): 7.5 min (48 k-points) and 8.9 min (16 k-points, spin-polarised, light settings) on 16 vCPUs (Intel Xeon).", "The learned potential PET-OMat, finite-difference Hessian to precondition DFT's relaxation (20 atoms): 11 s on 4 vCPUs (Intel Xeon).", "ABINIT, r²SCAN relaxation (20 atoms, 16 k-points, 4 steps): 16 min on 16 vCPUs (Intel Xeon).", "ABINIT, r²SCAN single point with band energies (20 atoms, 36 k-points, bands at 75 k-points): 14 min on 16 vCPUs (Intel Xeon).", "Together these used 12 vCPU-hours."]}}